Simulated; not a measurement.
{"material": "amorphous As₅₀Sb₁₂Sn₈Te₃₀", "nominal_atomic_percent": {"As": 50.0, "Sb": 12.0, "Sn": 8.0, "Te": 30.0}, "how_its_cells_were_made": "A learned potential (a NEP) cooled 6 melts of about 100 atoms (starting temperature 1200 K) at 0.7 K/ps, under 0.3 GPa, and another, PET-MAD, annealed them. VASP, in r²SCAN+rVV10 without spin, then relaxed each glass's atoms and volume at 0 K. The melts were cooled under a load, which was chosen to bring six trial glasses near their measured densities. So fast a quench leaves more disorder than a real glass has, and the composition may really crystallise or unmix.", "cell": "Number 5 of 6. One cell's values scatter about the glass's.", "atoms_in_the_cell": {"As": 50, "Sb": 12, "Sn": 8, "Te": 30}, "structure": {"method": "A learned potential's quench, last relaxed in r²SCAN+rVV10 by our DFT code.", "cubic_cell_side_angstrom": 14.429, "positions_angstrom": {"As": [[0.76, 6.06, 8.15], [8.07, 10.26, 8.13], [9.73, 3.74, 8.86], [11.86, 2.95, 1.02], [6.52, 13.3, 6.39], [9.09, 1.25, 1.97], [1.36, 8.96, 1.99], [4.44, 13.83, 0.6], [10.13, 8.8, 7.93], [3.98, 6.98, 2.51], [11.97, 9.49, 11.33], [0.57, 7.09, 10.43], [9.78, 11.61, 13.19], [8.71, 3.31, 11.23], [8.37, 0.18, 4.08], [11.75, 13.46, 11.13], [0.84, 13.26, 13.5], [3.79, 9.45, 2.32], [10.95, 9.49, 13.62], [11.62, 13.72, 2.74], [10.29, 11.72, 2.11], [8.09, 2.26, 7.82], [1.45, 8.28, 14.04], [8.11, 5.63, 9.25], [11.75, 13.13, 13.56], [14.15, 10.55, 11.73], [1.88, 3.94, 8.81], [1.31, 3.78, 0.52], [10.6, 14.19, 4.94], [11.0, 10.54, 4.18], [9.52, 7.32, 6.07], [0.41, 2.47, 13.08], [10.43, 11.39, 10.77], [5.11, 6.52, 4.66], [4.51, 6.37, 10.43], [9.78, 7.32, 9.93], [2.03, 7.82, 5.4], [14.06, 0.7, 0.24], [13.58, 11.48, 13.92], [5.71, 8.91, 5.03], [3.02, 0.85, 13.58], [9.97, 3.51, 2.54], [3.42, 9.83, 4.74], [13.96, 12.66, 10.43], [1.77, 1.47, 1.3], [3.11, 6.45, 13.99], [10.22, 12.0, 6.01], [7.84, 11.2, 5.83], [1.63, 6.8, 3.2], [7.48, 6.29, 7.01]], "Sb": [[11.79, 6.0, 5.31], [13.22, 4.11, 11.76], [8.98, 7.48, 13.65], [5.28, 7.76, 13.01], [3.95, 13.3, 7.49], [2.36, 5.22, 11.64], [5.51, 11.6, 11.05], [6.07, 8.54, 7.71], [13.64, 4.63, 2.06], [5.5, 1.73, 4.28], [1.84, 2.68, 6.28], [11.05, 3.16, 5.0]], "Sn": [[0.86, 11.72, 6.41], [12.55, 8.93, 1.43], [7.63, 14.11, 10.59], [2.82, 8.46, 10.2], [0.96, 0.86, 9.94], [13.16, 8.77, 8.52], [5.16, 4.48, 0.97], [8.63, 8.46, 3.58]], "Te": [[4.35, 1.72, 7.34], [6.43, 2.37, 10.03], [12.8, 2.18, 9.81], [3.89, 13.78, 10.36], [10.9, 4.38, 13.43], [10.55, 6.88, 2.11], [14.08, 8.96, 5.55], [12.9, 11.9, 8.13], [3.35, 10.2, 12.38], [6.94, 8.88, 0.72], [4.8, 13.11, 4.37], [7.72, 3.64, 5.35], [4.58, 2.88, 12.89], [13.6, 6.9, 13.99], [12.51, 5.7, 8.12], [6.57, 1.83, 1.47], [9.45, 0.07, 8.25], [3.96, 5.31, 8.03], [6.28, 12.63, 13.58], [0.31, 0.42, 7.12], [9.27, 1.12, 12.49], [6.91, 5.26, 13.15], [13.72, 2.57, 4.07], [7.25, 5.75, 3.31], [13.28, 11.88, 3.74], [7.83, 12.42, 2.64], [2.29, 12.37, 1.08], [7.94, 8.79, 11.19], [2.99, 10.18, 8.04], [3.45, 3.5, 3.6]]}}, "density": {"method": "The volume that VASP's r²SCAN+rVV10 gave after the learned potential's quench.", "known_error": "It was about 4% under the measured density in 32 chalcogenide glasses and films.", "g_per_cm3": 5.52}, "thermal_conductivity": {"method": "Calculated by the harmonic theory of Allen and Feldman, in r²SCAN+rVV10 without spin, by our plane-wave PAW DFT code. That relaxed the cell's atoms again at its volume, to 0.003 eV/Å, and found its force constants by perturbation theory, at 300 eV and Γ. They were interpolated to 4×4×4 wavevectors. The long-ranged forces of the Born charges are left out in this cell, and the levels there are smeared by 0.05 eV. A mode's diffusivity sums its couplings to the others by the heat flux, and we gave that sum's delta function a Gaussian's standard deviation of 0.35 meV, which is four spacings of the lower half of the modes. The modes have Bose–Einstein statistics, and the structure is frozen at every temperature. Anharmonicity, the long free paths of sound waves, any electrons' heat and a film's interfaces are left out.", "known_error": "It usually reads low, and it failed its check on changes. For about 35 chalcogenide glasses and films at room temperature, it gave a median of about 0.75 of the measured value, and 0.6 to 1.15 for eight in ten. Most bulk selenides read about 0.7, as did Ge₂Sb₂Te₅, the best-measured film, while one laboratory's films and two Te-rich glasses mostly read high. It followed the changes among bulk Ge–Ga–Se glasses, but among like tellurides it did worse than assuming none. Other temperatures are unchecked, and many such glasses soften or crystallise below 600 K.", "at_300_k_w_per_m_k": 0.151, "along_x_y_and_z_at_300_k_w_per_m_k": [0.155, 0.153, 0.146], "by_temperature_w_per_m_k": {"100 K": 0.142, "150 K": 0.148, "200 K": 0.15, "250 K": 0.151, "300 K": 0.151, "400 K": 0.152, "500 K": 0.152, "600 K": 0.152}, "notes_on_the_results": {"cautions": ["Its response to a field was very uneven, or off by over 10% by the program's estimate, so it was run again without the field."]}}, "run_times": ["r²SCAN+rVV10 relaxation, perturbation theory with a field and Allen–Feldman sums in our DFT code (100 atoms): 1,365 s on 16 vCPUs (AMD EPYC).", "r²SCAN+rVV10 relaxation, perturbation theory and Allen–Feldman sums in our DFT code (100 atoms): 945 s on 16 vCPUs (AMD EPYC)."]}